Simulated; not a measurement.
{"formula": "CsK2PdF5", "space_group": "P4/mbm", "property": "Seebeck coefficient against doping and temperature", "of": {"carriers": "electrons"}, "method": {"name": "Boltzmann equation at a constant relaxation time, on r²SCAN's bands with spin–orbit coupling", "program": "The DFT code and BoltzTraP2 26.3.1", "known_error": "In our only tests with gaps over 1 eV in r²SCAN, on three oxides and TiCoSb, whose gaps reach 2.2 eV, it fell short of all 14 measured coefficients, typically by a third."}, "notes": ["BoltzTraP2 interpolated the bands from 20 k-points that symmetry leaves distinct, and misses further points near the edges by about 1 meV.", "Each mass is that of one parabolic band with as many electrons and the same conductivity or Seebeck coefficient.", "While one sign of carrier conducts, the coefficient depends on how the relaxation time changes with energy, and not on its length. The second set of values has scattering in proportion to the density of states, which in doped crystals missed measurements by more, nearly always falling short, and sometimes had the wrong sign.", "Doping only moves the Fermi level in the static crystal's bands, which is crude at 10²¹ per cm³. Phonon drag and polarons are left out, and whether the crystal can be so doped or so heated isn't calculated.", "The remaining notes are on the crystal's structure and ground state.", "In our tests on compounds of Rh, Ir, Pd, Pt or Au with oxygen or a halogen, the gap in r²SCAN was typically 30 to 50% narrower than HSE06's, which may itself be too wide."], "caution": "Some of these results are doubtful; see the notes after them.", "values": {"net_doping_per_cm3": [1e+18, 1e+19, 1e+20, 1e+21], "seebeck_coefficient_microvolt_per_K": {"300 K": [-808, -609, -410, -206], "600 K": [-810, -611, -412, -207], "900 K": [-810, -612, -412, -207]}, "seebeck_coefficient_with_scattering_by_density_of_states_microvolt_per_K": {"300 K": [-816, -618, -419, -213], "600 K": [-813, -615, -416, -210], "900 K": [-812, -614, -415, -210]}, "seebeck_coefficient_by_axis_microvolt_per_K": {"a": {"300 K": [-762, -564, -365, -162], "600 K": [-792, -594, -395, -192], "900 K": [-801, -603, -404, -200]}, "c": {"300 K": [-808, -610, -411, -206], "600 K": [-810, -612, -413, -207], "900 K": [-810, -612, -412, -207]}}, "conductivity_over_relaxation_time_1e18_per_ohm_m_s": {"300 K": [0.0012, 0.012, 0.12, 1.1], "600 K": [0.00071, 0.0071, 0.07, 0.66], "900 K": [0.00049, 0.0049, 0.049, 0.45]}, "conductivity_over_relaxation_time_by_axis_1e18_per_ohm_m_s": {"a": {"300 K": [2.9e-05, 0.00029, 0.0029, 0.024], "600 K": [1.4e-05, 0.00014, 0.0013, 0.012], "900 K": [8.9e-06, 8.9e-05, 0.00088, 0.008]}, "c": {"300 K": [0.0035, 0.035, 0.35, 3.3], "600 K": [0.0021, 0.021, 0.21, 1.9], "900 K": [0.0015, 0.015, 0.14, 1.3]}}, "fermi_level_above_the_conduction_band_bottom_eV": {"300 K": [-0.21, -0.15, -0.09, -0.03], "600 K": [-0.45, -0.33, -0.21, -0.09], "900 K": [-0.69, -0.51, -0.33, -0.15]}, "conductivity_mass_in_electron_masses": {"300 K": [24, 24, 24, 25], "600 K": [40, 40, 40, 43], "900 K": [57, 57, 58, 62]}, "seebeck_mass_in_electron_masses": {"300 K": [11, 11, 11, 10], "600 K": [5.8, 5.8, 5.7, 5.1], "900 K": [3.9, 3.9, 3.8, 3.4]}, "highest_power_factor_over_relaxation_time_1e10_W_per_m_K2_s": {"300 K": 4.7, "600 K": 2.8, "900 K": 2.0}, "doping_at_that_power_factor_per_cm3": {"300 K": 1e+21, "600 K": 1e+21, "900 K": 1e+21}, "seebeck_coefficient_at_that_power_factor_microvolt_per_K": {"300 K": -206, "600 K": -207, "900 K": -207}, "gap_of_these_bands_eV": 2.64}, "structure": {"cell": {"a": 7.317, "c": 6.211}, "sites": [["Cs", "2a", 0, 0, 0], ["K", "4h", 0.1753, 0.6753, 0.5], ["Pd", "2d", 0, 0.5, 0], ["F", "2b", 0, 0, 0.5], ["F", "8k", 0.3681, 0.8681, 0.2269]], "relaxed_in": "r²SCAN", "starting_structure": "a calculated one from the Materials Project"}, "ground_state": {"method": "r²SCAN", "program": "dft", "energy_above_hull_meV_per_atom": 0, "magnetic_order": "none"}, "notes_on_the_results": {"notes": ["The electrons are so heavy that they may hop rather than move in bands, which the calculation assumes.", "The bands have a gap of 2.64 eV, against a gap of 2.77 eV without spin–orbit coupling.", "Within 0.3 eV of their bottom, the conduction bands have minima at R (one valley, shared by 2 bands). Valleys with a barrier of under 15 meV between them count as one.", "The values without an axis are for grains of all orientations side by side. It can conduct under 5% as well in the plane of a and b as it does at best, so the coefficient there is of little use.", "The highest power factor is sought among the dopings of 10¹⁷ to 10²¹ per cm³ that give the coefficient the carriers' own sign, and leave the Fermi level within 0.5 eV of the gap. At 300, 600 and 900 K it is still rising at one of those limits."]}, "run_times": {"this_property": ["r²SCAN+SOC single point with band energies, 2 runs (18 atoms, 36 k-points): 17 s (bands at 20 k-points) and 20 s (bands at 32 k-points) on 16 vCPUs (AMD EPYC).", "BoltzTraP2, band interpolation and Boltzmann transport (18 atoms, 16 bands, 20 irreducible k-points): 4 s on 4 vCPUs (Intel Xeon).", "BoltzTraP2, band interpolation and search for valleys (18 atoms, 16 bands, 20 irreducible k-points): 2 s on 4 vCPUs (Intel Xeon).", "Together these used 10 vCPU-minutes."]}}